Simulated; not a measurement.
{"material": "amorphous Ti₀.₇Al₀.₃O₁.₈₅ on GaN", "family": "amorphous insulators on GaN and silicon carbide", "design": {"channel": "GaN", "host": "Ti", "guest": "Al", "share": 0.3, "nitrogen": 0}, "what": "one periodic stack of partly crystallised Ti₀.₇Al₀.₃O₁.₈₅ and GaN(0001), with two interfaces", "formula": "Al12Ga120Ti28H18N120O83", "method": "Quenched from the melt with the learned potential PET-MAD, and partly relaxed in r²SCAN with the channel's inner planes held. The barriers use this stack's line-up, HSE06 edges for the channel, and dielectric-dependent PBE0 edges for the vibrating glass. The channel is two mirrored halves, whose backs are capped with hydrogen and face each other across a gap.", "check_against_measurements": {"summary": "Barriers for holes were compared with 18 photoemission values from three groups, mostly of simple oxides on GaN. A change of insulator within one group's values was 0.63 eV off, against 1.03 eV for predicting no change, but among the metal oxides alone it was hardly better than predicting no change. Barriers for electrons failed the same check (1.6 eV off, no better than no change), and oxynitrides, the interface's own dipole and the other properties are unchecked.", "properties": {"barrier for holes": {"bar": "missed, with an error in a change of 0.63 eV, where 0.5 was allowed and predicting no change gives 1.03", "least_change_taken_as_resolved": "0.65 eV"}}, "failed": {"barrier for electrons": "an error in a change of 1.63 eV, against a bar of 0.50 and 1.60 for predicting no change"}}, "known_limit": "Against 12 measured cases on GaN and SiC, ten of this method's conduction edges were within about 0.8 eV, as often high as low. MgO's was about 3 eV too low, and that of an oxide of Al and Ti 1.5 eV too high. So a change in the barrier for electrons between insulators was no better than predicting none.", "caveats": ["By our own rule, a cell is partly crystallised if its cations' strongest Bragg peak is over half a perfect crystal's. Glassy ones have 0.15 to 0.4 of it, and some lie between.", "The hybrid's gaps of these glasses can miss those of real films by about 2 eV either way. Silica's is 9.9 eV against a measured 8.9 (Afanas'ev and Stesmans, 2000), and MgO's barriers on GaN are 2.3 eV for holes and 0.1 for electrons, against a measured 1.2 and 2.8 (Supardan and colleagues, 2019)."], "why_null": "On GaN, this method put the conduction edge about 3 eV too low for MgO, and 1.5 eV too high for an oxide of Al and Ti, so it gives no barrier for electrons for insulators like those.", "against_photoemission": "This very pair wasn't compared. In the check's TiO₂ on GaN, the insulator's conduction edge over the channel's valence edge is 0.53 eV above one group's measured value, and the barrier for holes is 0.34 eV above one group's measured value. This design may miss by another amount.", "quench_ps": 13.8, "partly_crystallised": true, "strongest_bragg_peak_of_the_cations": 0.518, "barriers_ev": {"electrons": null, "holes": 1.085}, "r2scan_gap_at_one_k_point_ev": 2.297, "largest_force_left_ev_angstrom": 0.091, "structure_from_learned_potential": {"lattice_angstrom": [[9.567, 5.524, 0.0], [-9.567, 5.524, 0.0], [0.0, 0.0, 45.376]], "sites_fractional": [["Ga", 0.001, 0.4998, 0.6161], ["Ga", 0.164, 0.8312, 0.6178], ["Ga", 0.9968, 0.9991, 0.6184], ["Ga", 0.1632, 0.3334, 0.6203], ["Ga", 0.3348, 0.6668, 0.6155], ["Ga", 0.3311, 0.1644, 0.6186], ["Ga", 0.4951, 0.4934, 0.618], ["Ga", 0.6659, 0.8352, 0.617], ["Ga", 0.4962, 0.9985, 0.62], ["Ga", 0.6623, 0.3298, 0.6163], ["Ga", 0.8345, 0.6659, 0.619], ["Ga", 0.834, 0.1713, 0.6203], ["N", 0.1676, 0.6677, 0.6032], ["N", 0.331, 0.9977, 0.6045], ["N", 0.1646, 0.1667, 0.6056], ["N", 0.3302, 0.4977, 0.6043], ["N", 0.499, 0.8352, 0.6033], ["N", 0.4958, 0.3287, 0.6028], ["N", 0.6655, 0.6646, 0.6057], ["N", 0.8326, 0.0036, 0.6048], ["N", 0.6633, 0.1623, 0.6051], ["N", 0.8323, 0.4991, 0.6041], ["N", 0.9981, 0.8321, 0.6041], ["N", 0.9991, 0.3329, 0.6034], ["Ga", 0.1668, 0.6671, 0.5604], ["Ga", 0.3336, 0.9999, 0.5614], ["Ga", 0.1666, 0.1671, 0.5619], ["Ga", 0.3323, 0.4988, 0.5611], ["Ga", 0.5, 0.8344, 0.5607], ["Ga", 0.4991, 0.3323, 0.5606], ["Ga", 0.6666, 0.6661, 0.5616], ["Ga", 0.8337, 0.0014, 0.5615], ["Ga", 0.6664, 0.1653, 0.5616], ["Ga", 0.8333, 0.5001, 0.5609], ["Ga", 0.9998, 0.8332, 0.5611], ["Ga", 1.0, 0.3327, 0.5611], ["N", 0.0, 0.5, 0.547], ["N", 0.1667, 0.8333, 0.547], ["N", 0.0, 0.0, 0.547], ["N", 0.1667, 0.3333, 0.547], ["N", 0.3333, 0.6667, 0.547], ["N", 0.3333, 0.1667, 0.547], ["N", 0.5, 0.5, 0.547], ["N", 0.6667, 0.8333, 0.547], ["N", 0.5, 0.0, 0.547], ["N", 0.6667, 0.3333, 0.547], ["N", 0.8333, 0.6667, 0.547], ["N", 0.8333, 0.1667, 0.547], ["Ga", 0.0, 0.5, 0.5039], ["Ga", 0.1667, 0.8333, 0.5039], ["Ga", 0.0, 0.0, 0.5039], ["Ga", 0.1667, 0.3333, 0.5039], ["Ga", 0.3333, 0.6667, 0.5039], ["Ga", 0.3333, 0.1667, 0.5039], ["Ga", 0.5, 0.5, 0.5039], ["Ga", 0.6667, 0.8333, 0.5039], ["Ga", 0.5, 0.0, 0.5039], ["Ga", 0.6667, 0.3333, 0.5039], ["Ga", 0.8333, 0.6667, 0.5039], ["Ga", 0.8333, 0.1667, 0.5039], ["N", 0.1667, 0.6667, 0.4898], ["N", 0.3333, 1.0, 0.4898], ["N", 0.1667, 0.1667, 0.4898], ["N", 0.3333, 0.5, 0.4898], ["N", 0.5, 0.8333, 0.4898], ["N", 0.5, 0.3333, 0.4898], ["N", 0.6667, 0.6667, 0.4898], ["N", 0.8333, 1.0, 0.4898], ["N", 0.6667, 0.1667, 0.4898], ["N", 0.8333, 0.5, 0.4898], ["N", 0.0, 0.8333, 0.4898], ["N", 1.0, 0.3333, 0.4898], ["Ga", 0.1667, 0.6667, 0.4466], ["Ga", 0.3333, 1.0, 0.4466], ["Ga", 0.1667, 0.1667, 0.4466], ["Ga", 0.3333, 0.5, 0.4466], ["Ga", 0.5, 0.8333, 0.4466], ["Ga", 0.5, 0.3333, 0.4466], ["Ga", 0.6667, 0.6667, 0.4466], ["Ga", 0.8333, 1.0, 0.4466], ["Ga", 0.6667, 0.1667, 0.4466], ["Ga", 0.8333, 0.5, 0.4466], ["Ga", 0.0, 0.8333, 0.4466], ["Ga", 1.0, 0.3333, 0.4466], ["N", 0.0, 0.5, 0.4325], ["N", 0.1667, 0.8333, 0.4325], ["N", 0.0, 0.0, 0.4325], ["N", 0.1667, 0.3333, 0.4325], ["N", 0.3333, 0.6667, 0.4325], ["N", 0.3333, 0.1667, 0.4325], ["N", 0.5, 0.5, 0.4325], ["N", 0.6667, 0.8333, 0.4325], ["N", 0.5, 0.0, 0.4325], ["N", 0.6667, 0.3333, 0.4325], ["N", 0.8333, 0.6667, 0.4325], ["N", 0.8333, 0.1667, 0.4325], ["Ga", 0.0, 0.5, 0.3894], ["Ga", 0.1667, 0.8333, 0.3894], ["Ga", 0.0, 0.0, 0.3894], ["Ga", 0.1667, 0.3333, 0.3894], ["Ga", 0.3333, 0.6667, 0.3894], ["Ga", 0.3333, 0.1667, 0.3894], ["Ga", 0.5, 0.5, 0.3894], ["Ga", 0.6667, 0.8333, 0.3894], ["Ga", 0.5, 0.0, 0.3894], ["Ga", 0.6667, 0.3333, 0.3894], ["Ga", 0.8333, 0.6667, 0.3894], ["Ga", 0.8333, 0.1667, 0.3894], ["N", 0.1667, 0.6667, 0.3753], ["N", 0.3333, 1.0, 0.3753], ["N", 0.1667, 0.1667, 0.3753], ["N", 0.3333, 0.5, 0.3753], ["N", 0.5, 0.8333, 0.3753], ["N", 0.5, 0.3333, 0.3753], ["N", 0.6667, 0.6667, 0.3753], ["N", 0.8333, 1.0, 0.3753], ["N", 0.6667, 0.1667, 0.3753], ["N", 0.8333, 0.5, 0.3753], ["N", 0.0, 0.8333, 0.3753], ["N", 1.0, 0.3333, 0.3753], ["H", 0.3333, 1.0, 0.3528], ["H", 0.1667, 0.1667, 0.3528], ["H", 0.3333, 0.5, 0.3528], ["H", 0.5, 0.8333, 0.3528], ["H", 0.6667, 0.6667, 0.3528], ["H", 0.6667, 0.1667, 0.3528], ["H", 0.8333, 0.5, 0.3528], ["H", 0.0, 0.8333, 0.3528], ["H", 1.0, 0.3333, 0.3528], ["Ga", 0.9938, 0.4948, 0.9962], ["Ga", 0.1692, 0.8366, 0.0019], ["Ga", 0.9952, 0.9969, 0.9964], ["Ga", 0.164, 0.3304, 0.0002], ["Ga", 0.3346, 0.6693, 0.0008], ["Ga", 0.3357, 0.1667, 0.0], ["Ga", 0.5039, 0.5009, 0.0019], ["Ga", 0.6673, 0.8366, 0.9981], ["Ga", 0.5009, 0.0001, 0.0016], ["Ga", 0.6653, 0.3328, 0.0007], ["Ga", 0.8382, 0.6683, 0.9993], ["Ga", 0.8337, 0.1685, 0.0023], ["N", 0.1618, 0.6629, 0.0125], ["N", 0.3366, 0.002, 0.0155], ["N", 0.1644, 0.1618, 0.0125], ["N", 0.333, 0.4995, 0.0133], ["N", 0.5028, 0.8345, 0.015], ["N", 0.4996, 0.3319, 0.0156], ["N", 0.672, 0.6726, 0.0132], ["N", 0.8344, 0.0003, 0.0135], ["N", 0.6662, 0.1672, 0.0153], ["N", 0.8326, 0.4994, 0.0134], ["N", 0.0011, 0.8371, 0.0144], ["N", 0.0004, 0.336, 0.0147], ["Ga", 0.165, 0.6652, 0.0564], ["Ga", 0.3342, 0.0008, 0.0578], ["Ga", 0.1657, 0.1649, 0.0562], ["Ga", 0.333, 0.4996, 0.0569], ["Ga", 0.5012, 0.8338, 0.0574], ["Ga", 0.5, 0.3325, 0.0577], ["Ga", 0.6684, 0.6685, 0.0566], ["Ga", 0.8339, 0.9994, 0.0566], ["Ga", 0.6665, 0.1669, 0.0577], ["Ga", 0.8339, 0.5, 0.0566], ["Ga", 0.9999, 0.8346, 0.0569], ["Ga", 0.0002, 0.3346, 0.0572], ["N", 0.0, 0.5, 0.0713], ["N", 0.1667, 0.8333, 0.0713], ["N", 0.0, 0.0, 0.0713], ["N", 0.1667, 0.3333, 0.0713], ["N", 0.3333, 0.6667, 0.0713], ["N", 0.3333, 0.1667, 0.0713], ["N", 0.5, 0.5, 0.0713], ["N", 0.6667, 0.8333, 0.0713], ["N", 0.5, 0.0, 0.0713], ["N", 0.6667, 0.3333, 0.0713], ["N", 0.8333, 0.6667, 0.0713], ["N", 0.8333, 0.1667, 0.0713], ["Ga", 0.0, 0.5, 0.1145], ["Ga", 0.1667, 0.8333, 0.1145], ["Ga", 0.0, 0.0, 0.1145], ["Ga", 0.1667, 0.3333, 0.1145], ["Ga", 0.3333, 0.6667, 0.1145], ["Ga", 0.3333, 0.1667, 0.1145], ["Ga", 0.5, 0.5, 0.1145], ["Ga", 0.6667, 0.8333, 0.1145], ["Ga", 0.5, 0.0, 0.1145], ["Ga", 0.6667, 0.3333, 0.1145], ["Ga", 0.8333, 0.6667, 0.1145], ["Ga", 0.8333, 0.1667, 0.1145], ["N", 0.1667, 0.6667, 0.1286], ["N", 0.3333, 1.0, 0.1286], ["N", 0.1667, 0.1667, 0.1286], ["N", 0.3333, 0.5, 0.1286], ["N", 0.5, 0.8333, 0.1286], ["N", 0.5, 0.3333, 0.1286], ["N", 0.6667, 0.6667, 0.1286], ["N", 0.8333, 1.0, 0.1286], ["N", 0.6667, 0.1667, 0.1286], ["N", 0.8333, 0.5, 0.1286], ["N", 0.0, 0.8333, 0.1286], ["N", 1.0, 0.3333, 0.1286], ["Ga", 0.1667, 0.6667, 0.1717], ["Ga", 0.3333, 1.0, 0.1717], ["Ga", 0.1667, 0.1667, 0.1717], ["Ga", 0.3333, 0.5, 0.1717], ["Ga", 0.5, 0.8333, 0.1717], ["Ga", 0.5, 0.3333, 0.1717], ["Ga", 0.6667, 0.6667, 0.1717], ["Ga", 0.8333, 1.0, 0.1717], ["Ga", 0.6667, 0.1667, 0.1717], ["Ga", 0.8333, 0.5, 0.1717], ["Ga", 0.0, 0.8333, 0.1717], ["Ga", 1.0, 0.3333, 0.1717], ["N", 0.0, 0.5, 0.1858], ["N", 0.1667, 0.8333, 0.1858], ["N", 0.0, 0.0, 0.1858], ["N", 0.1667, 0.3333, 0.1858], ["N", 0.3333, 0.6667, 0.1858], ["N", 0.3333, 0.1667, 0.1858], ["N", 0.5, 0.5, 0.1858], ["N", 0.6667, 0.8333, 0.1858], ["N", 0.5, 0.0, 0.1858], ["N", 0.6667, 0.3333, 0.1858], ["N", 0.8333, 0.6667, 0.1858], ["N", 0.8333, 0.1667, 0.1858], ["Ga", 0.0, 0.5, 0.2289], ["Ga", 0.1667, 0.8333, 0.2289], ["Ga", 0.0, 0.0, 0.2289], ["Ga", 0.1667, 0.3333, 0.2289], ["Ga", 0.3333, 0.6667, 0.2289], ["Ga", 0.3333, 0.1667, 0.2289], ["Ga", 0.5, 0.5, 0.2289], ["Ga", 0.6667, 0.8333, 0.2289], ["Ga", 0.5, 0.0, 0.2289], ["Ga", 0.6667, 0.3333, 0.2289], ["Ga", 0.8333, 0.6667, 0.2289], ["Ga", 0.8333, 0.1667, 0.2289], ["N", 0.1667, 0.6667, 0.2431], ["N", 0.3333, 1.0, 0.2431], ["N", 0.1667, 0.1667, 0.2431], ["N", 0.3333, 0.5, 0.2431], ["N", 0.5, 0.8333, 0.2431], ["N", 0.5, 0.3333, 0.2431], ["N", 0.6667, 0.6667, 0.2431], ["N", 0.8333, 1.0, 0.2431], ["N", 0.6667, 0.1667, 0.2431], ["N", 0.8333, 0.5, 0.2431], ["N", 0.0, 0.8333, 0.2431], ["N", 1.0, 0.3333, 0.2431], ["H", 0.3333, 1.0, 0.2655], ["H", 0.1667, 0.1667, 0.2655], ["H", 0.3333, 0.5, 0.2655], ["H", 0.5, 0.8333, 0.2655], ["H", 0.6667, 0.6667, 0.2655], ["H", 0.6667, 0.1667, 0.2655], ["H", 0.8333, 0.5, 0.2655], ["H", 0.0, 0.8333, 0.2655], ["H", 1.0, 0.3333, 0.2655], ["O", 0.307, 0.6501, 0.7503], ["O", 0.219, 0.6404, 0.8661], ["Al", 0.6728, 0.8368, 0.8639], ["Al", 0.7395, 0.9396, 0.797], ["O", 0.9527, 0.9547, 0.9549], ["O", 0.7916, 0.0238, 0.8604], ["O", 0.3675, 0.7144, 0.9618], ["O", 0.1544, 0.2531, 0.8245], ["Ti", 0.5046, 0.8374, 0.6784], ["Al", 0.4339, 0.5321, 0.8928], ["O", 0.8519, 0.2191, 0.6595], ["O", 0.0789, 0.6783, 0.9216], ["O", 0.8406, 0.683, 0.8566], ["O", 0.6895, 0.2149, 0.7448], ["O", 0.1325, 0.4623, 0.913], ["Ti", 0.8213, 0.7126, 0.8206], ["O", 0.9628, 0.4465, 0.9563], ["O", 0.7309, 0.8542, 0.7643], ["Ti", 0.5181, 0.987, 0.8328], ["O", 0.509, 0.8244, 0.8537], ["Ti", 0.3454, 0.0137, 0.9344], ["O", 0.1458, 0.8485, 0.8482], ["Ti", 0.1119, 0.945, 0.8748], ["O", 0.4326, 0.3949, 0.9112], ["O", 0.6635, 0.017, 0.9156], ["O", 0.4724, 0.9766, 0.6616], ["Ti", 0.7595, 0.48, 0.6806], ["O", 0.2939, 0.1311, 0.8674], ["O", 0.5062, 0.0096, 0.96], ["O", 0.1318, 0.3309, 0.6601], ["O", 0.8667, 0.4308, 0.7028], ["O", 0.6273, 0.1285, 0.8648], ["O", 0.4436, 0.6022, 0.8159], ["Ti", 0.6713, 0.7467, 0.7334], ["O", 0.8225, 0.5005, 0.7616], ["Ti", 0.1843, 0.8591, 0.8072], ["O", 0.2731, 0.3996, 0.7659], ["Ti", 0.4476, 0.3235, 0.684], ["Ti", 0.2216, 0.6506, 0.9062], ["O", 0.1945, 0.8947, 0.963], ["Ti", 0.5092, 0.3481, 0.9398], ["O", 0.4547, 0.4412, 0.6564], ["Ti", 0.5215, 0.4855, 0.8399], ["O", 0.8532, 0.6591, 0.6608], ["O", 0.2991, 0.819, 0.7058], ["O", 0.7362, 0.8225, 0.8256], ["Al", 0.3486, 0.6846, 0.8353], ["O", 0.138, 0.9486, 0.703], ["Al", 0.6574, 0.4747, 0.7707], ["O", 0.6632, 0.859, 0.9571], ["O", 0.4158, 0.6672, 0.9092], ["O", 0.6485, 0.3414, 0.6565], ["Al", 0.7923, 0.1549, 0.8846], ["O", 0.7447, 0.8348, 0.9012], ["O", 0.9612, 0.8194, 0.9015], ["Al", 0.776, 0.6889, 0.8925], ["Al", 0.4143, 0.3939, 0.7471], ["Al", 0.5068, 0.1513, 0.7456], ["O", 0.3433, 0.6869, 0.6578], ["Ti", 0.2815, 0.4317, 0.8084], ["O", 0.9004, 0.0907, 0.8025], ["Ti", 0.6754, 0.1674, 0.9399], ["O", 0.6229, 0.0001, 0.8032], ["O", 0.4005, 0.3376, 0.8134], ["O", 0.9757, 0.7507, 0.7992], ["O", 0.7525, 0.5409, 0.9138], ["O", 0.5361, 0.4862, 0.9634], ["Al", 0.8093, 0.9699, 0.9302], ["Ti", 0.9608, 0.1342, 0.8384], ["Ti", 0.5003, 0.1948, 0.8693], ["O", 0.4073, 0.9815, 0.7574], ["O", 0.156, 0.8153, 0.6592], ["Ti", 0.0063, 0.3093, 0.9358], ["O", 0.2107, 0.03, 0.7999], ["Ti", 0.4922, 0.8268, 0.9356], ["O", 0.5595, 0.7986, 0.7137], ["O", 0.9051, 0.6859, 0.9611], ["O", 0.9276, 0.1418, 0.9124], ["Ti", 0.1763, 0.479, 0.7427], ["O", 0.1988, 0.9905, 0.9137], ["O", 0.9837, 0.297, 0.7221], ["O", 0.4369, 0.1438, 0.709], ["O", 0.9385, 0.5112, 0.8793], ["O", 0.3676, 0.1822, 0.9594], ["O", 0.3558, 0.862, 0.9162], ["O", 0.3573, 0.4491, 0.8592], ["O", 0.1622, 0.5343, 0.7036], ["Ti", 0.2631, 0.1624, 0.8286], ["O", 0.6577, 0.3121, 0.9596], ["Ti", 0.0253, 0.4809, 0.8488], ["O", 0.6219, 0.4535, 0.7035], ["Ti", 0.0008, 0.3455, 0.6804], ["O", 0.1212, 0.2995, 0.961], ["O", 0.8163, 0.1635, 0.9615], ["Ti", 0.3066, 0.9978, 0.6869], ["O", 0.5766, 0.3737, 0.8592], ["O", 0.9545, 0.5188, 0.818], ["O", 0.5079, 0.3082, 0.7603], ["O", 0.6713, 0.5448, 0.8068], ["O", 0.3315, 0.144, 0.6595], ["Al", 0.3038, 0.8099, 0.7473], ["Ti", 0.8973, 0.5082, 0.9182], ["O", 0.6366, 0.8442, 0.6566], ["Ti", 0.1882, 0.6682, 0.6771], ["O", 0.8086, 0.2935, 0.9119], ["Ti", 0.9673, 0.842, 0.6836], ["O", 0.337, 0.8272, 0.8176], ["O", 0.8288, 0.7884, 0.7114], ["O", 0.5002, 0.1696, 0.9131], ["O", 0.1534, 0.7484, 0.7712], ["O", 0.0401, 0.0216, 0.8501], ["O", 0.4407, 0.105, 0.8316], ["O", 0.1882, 0.5183, 0.82], ["O", 0.3459, 0.3436, 0.7121], ["O", 0.6004, 0.633, 0.8725], ["Al", 0.986, 0.5947, 0.782], ["O", 0.9647, 0.9577, 0.6581], ["Ti", 0.0279, 0.8349, 0.9398], ["Ti", 0.8599, 0.3531, 0.7389], ["O", 0.0315, 0.5197, 0.6568], ["O", 0.9428, 0.2844, 0.8563], ["O", 0.5762, 0.5617, 0.7511], ["O", 0.0298, 0.4702, 0.7635]]}, "structure_after_r2scan": {"lattice_angstrom": [[9.567, 5.524, 0.0], [-9.567, 5.524, 0.0], [0.0, 0.0, 45.376]], "sites_fractional": [["Ga", 0.0027, 0.5007, 0.6163], ["Ga", 0.1652, 0.8318, 0.6179], ["Ga", 0.9975, 0.9993, 0.6185], ["Ga", 0.1639, 0.3337, 0.6204], ["Ga", 0.3357, 0.6675, 0.6158], ["Ga", 0.3321, 0.1648, 0.6186], ["Ga", 0.4959, 0.4939, 0.6182], ["Ga", 0.6666, 0.8356, 0.6172], ["Ga", 0.497, 0.9989, 0.62], ["Ga", 0.6635, 0.3308, 0.6166], ["Ga", 0.8359, 0.6667, 0.6191], ["Ga", 0.8351, 0.1725, 0.6204], ["N", 0.1691, 0.6687, 0.6032], ["N", 0.332, 0.9984, 0.6045], ["N", 0.1654, 0.167, 0.6056], ["N", 0.3312, 0.4984, 0.6044], ["N", 0.4998, 0.8357, 0.6034], ["N", 0.4967, 0.3293, 0.603], ["N", 0.6665, 0.6651, 0.6058], ["N", 0.8334, 0.0042, 0.6049], ["N", 0.6643, 0.1633, 0.6052], ["N", 0.8336, 0.4999, 0.6042], ["N", 0.999, 0.8326, 0.6041], ["N", 0.0002, 0.3336, 0.6034], ["Ga", 0.167, 0.6673, 0.5605], ["Ga", 0.3337, 1.0, 0.5615], ["Ga", 0.1667, 0.1672, 0.5619], ["Ga", 0.3323, 0.499, 0.5613], ["Ga", 0.5, 0.8345, 0.5608], ["Ga", 0.4992, 0.3324, 0.5607], ["Ga", 0.6667, 0.6661, 0.5617], ["Ga", 0.8337, 0.0016, 0.5616], ["Ga", 0.6664, 0.1654, 0.5617], ["Ga", 0.8335, 0.5003, 0.5611], ["Ga", 0.9999, 0.8332, 0.5612], ["Ga", 0.0001, 0.3328, 0.5611], ["N", 0.0, 0.5, 0.547], ["N", 0.1667, 0.8333, 0.547], ["N", 0.0, 0.0, 0.547], ["N", 0.1667, 0.3333, 0.547], ["N", 0.3333, 0.6667, 0.547], ["N", 0.3333, 0.1667, 0.547], ["N", 0.5, 0.5, 0.547], ["N", 0.6667, 0.8333, 0.547], ["N", 0.5, 0.0, 0.547], ["N", 0.6667, 0.3333, 0.547], ["N", 0.8333, 0.6667, 0.547], ["N", 0.8333, 0.1667, 0.547], ["Ga", 0.0, 0.5, 0.5039], ["Ga", 0.1667, 0.8333, 0.5039], ["Ga", 0.0, 0.0, 0.5039], ["Ga", 0.1667, 0.3333, 0.5039], ["Ga", 0.3333, 0.6667, 0.5039], ["Ga", 0.3333, 0.1667, 0.5039], ["Ga", 0.5, 0.5, 0.5039], ["Ga", 0.6667, 0.8333, 0.5039], ["Ga", 0.5, 0.0, 0.5039], ["Ga", 0.6667, 0.3333, 0.5039], ["Ga", 0.8333, 0.6667, 0.5039], ["Ga", 0.8333, 0.1667, 0.5039], ["N", 0.1667, 0.6667, 0.4898], ["N", 0.3333, 1.0, 0.4898], ["N", 0.1667, 0.1667, 0.4898], ["N", 0.3333, 0.5, 0.4898], ["N", 0.5, 0.8333, 0.4898], ["N", 0.5, 0.3333, 0.4898], ["N", 0.6667, 0.6667, 0.4898], ["N", 0.8333, 1.0, 0.4898], ["N", 0.6667, 0.1667, 0.4898], ["N", 0.8333, 0.5, 0.4898], ["N", 0.0, 0.8333, 0.4898], ["N", 1.0, 0.3333, 0.4898], ["Ga", 0.1667, 0.6667, 0.4466], ["Ga", 0.3333, 1.0, 0.4466], ["Ga", 0.1667, 0.1667, 0.4466], ["Ga", 0.3333, 0.5, 0.4466], ["Ga", 0.5, 0.8333, 0.4466], ["Ga", 0.5, 0.3333, 0.4466], ["Ga", 0.6667, 0.6667, 0.4466], ["Ga", 0.8333, 1.0, 0.4466], ["Ga", 0.6667, 0.1667, 0.4466], ["Ga", 0.8333, 0.5, 0.4466], ["Ga", 0.0, 0.8333, 0.4466], ["Ga", 1.0, 0.3333, 0.4466], ["N", 0.0, 0.5, 0.4325], ["N", 0.1667, 0.8333, 0.4325], ["N", 0.0, 0.0, 0.4325], ["N", 0.1667, 0.3333, 0.4325], ["N", 0.3333, 0.6667, 0.4325], ["N", 0.3333, 0.1667, 0.4325], ["N", 0.5, 0.5, 0.4325], ["N", 0.6667, 0.8333, 0.4325], ["N", 0.5, 0.0, 0.4325], ["N", 0.6667, 0.3333, 0.4325], ["N", 0.8333, 0.6667, 0.4325], ["N", 0.8333, 0.1667, 0.4325], ["Ga", 0.0, 0.5, 0.3894], ["Ga", 0.1667, 0.8333, 0.3894], ["Ga", 0.0, 0.0, 0.3894], ["Ga", 0.1667, 0.3333, 0.3894], ["Ga", 0.3333, 0.6667, 0.3894], ["Ga", 0.3333, 0.1667, 0.3894], ["Ga", 0.5, 0.5, 0.3894], ["Ga", 0.6667, 0.8333, 0.3894], ["Ga", 0.5, 0.0, 0.3894], ["Ga", 0.6667, 0.3333, 0.3894], ["Ga", 0.8333, 0.6667, 0.3894], ["Ga", 0.8333, 0.1667, 0.3894], ["N", 0.1667, 0.6667, 0.3753], ["N", 0.3333, 1.0, 0.3753], ["N", 0.1667, 0.1667, 0.3753], ["N", 0.3333, 0.5, 0.3753], ["N", 0.5, 0.8333, 0.3753], ["N", 0.5, 0.3333, 0.3753], ["N", 0.6667, 0.6667, 0.3753], ["N", 0.8333, 1.0, 0.3753], ["N", 0.6667, 0.1667, 0.3753], ["N", 0.8333, 0.5, 0.3753], ["N", 0.0, 0.8333, 0.3753], ["N", 1.0, 0.3333, 0.3753], ["H", 0.3333, 1.0, 0.3528], ["H", 0.1667, 0.1667, 0.3528], ["H", 0.3333, 0.5, 0.3528], ["H", 0.5, 0.8333, 0.3528], ["H", 0.6667, 0.6667, 0.3528], ["H", 0.6667, 0.1667, 0.3528], ["H", 0.8333, 0.5, 0.3528], ["H", 0.0, 0.8333, 0.3528], ["H", 1.0, 0.3333, 0.3528], ["Ga", 0.9942, 0.4945, 0.9963], ["Ga", 0.1694, 0.837, 0.002], ["Ga", 0.9952, 0.997, 0.9966], ["Ga", 0.164, 0.3304, 0.0002], ["Ga", 0.335, 0.6693, 0.0009], ["Ga", 0.336, 0.1669, 0.0001], ["Ga", 0.5038, 0.5005, 0.0018], ["Ga", 0.6674, 0.8365, 0.9982], ["Ga", 0.5012, 0.0001, 0.0016], ["Ga", 0.6656, 0.3329, 0.0007], ["Ga", 0.8391, 0.6685, 0.9994], ["Ga", 0.8338, 0.1685, 0.0021], ["N", 0.1624, 0.6633, 0.0125], ["N", 0.3373, 0.0023, 0.0154], ["N", 0.1649, 0.162, 0.0125], ["N", 0.3332, 0.4994, 0.0133], ["N", 0.5032, 0.8348, 0.0149], ["N", 0.5002, 0.332, 0.0156], ["N", 0.6722, 0.6721, 0.0129], ["N", 0.8344, 0.0004, 0.0134], ["N", 0.6666, 0.1673, 0.0151], ["N", 0.8332, 0.4994, 0.0134], ["N", 0.0017, 0.8376, 0.0144], ["N", 0.0004, 0.3357, 0.0146], ["Ga", 0.165, 0.6652, 0.0564], ["Ga", 0.3343, 0.0009, 0.0577], ["Ga", 0.1657, 0.165, 0.0563], ["Ga", 0.333, 0.4996, 0.0569], ["Ga", 0.5013, 0.834, 0.0574], ["Ga", 0.5001, 0.3326, 0.0577], ["Ga", 0.6684, 0.6685, 0.0565], ["Ga", 0.8339, 0.9995, 0.0566], ["Ga", 0.6665, 0.1669, 0.0576], ["Ga", 0.8338, 0.5001, 0.0566], ["Ga", 0.9998, 0.8346, 0.057], ["Ga", 0.0001, 0.3345, 0.0571], ["N", 0.0, 0.5, 0.0713], ["N", 0.1667, 0.8333, 0.0713], ["N", 0.0, 0.0, 0.0713], ["N", 0.1667, 0.3333, 0.0713], ["N", 0.3333, 0.6667, 0.0713], ["N", 0.3333, 0.1667, 0.0713], ["N", 0.5, 0.5, 0.0713], ["N", 0.6667, 0.8333, 0.0713], ["N", 0.5, 0.0, 0.0713], ["N", 0.6667, 0.3333, 0.0713], ["N", 0.8333, 0.6667, 0.0713], ["N", 0.8333, 0.1667, 0.0713], ["Ga", 0.0, 0.5, 0.1145], ["Ga", 0.1667, 0.8333, 0.1145], ["Ga", 0.0, 0.0, 0.1145], ["Ga", 0.1667, 0.3333, 0.1145], ["Ga", 0.3333, 0.6667, 0.1145], ["Ga", 0.3333, 0.1667, 0.1145], ["Ga", 0.5, 0.5, 0.1145], ["Ga", 0.6667, 0.8333, 0.1145], ["Ga", 0.5, 0.0, 0.1145], ["Ga", 0.6667, 0.3333, 0.1145], ["Ga", 0.8333, 0.6667, 0.1145], ["Ga", 0.8333, 0.1667, 0.1145], ["N", 0.1667, 0.6667, 0.1286], ["N", 0.3333, 1.0, 0.1286], ["N", 0.1667, 0.1667, 0.1286], ["N", 0.3333, 0.5, 0.1286], ["N", 0.5, 0.8333, 0.1286], ["N", 0.5, 0.3333, 0.1286], ["N", 0.6667, 0.6667, 0.1286], ["N", 0.8333, 1.0, 0.1286], ["N", 0.6667, 0.1667, 0.1286], ["N", 0.8333, 0.5, 0.1286], ["N", 0.0, 0.8333, 0.1286], ["N", 1.0, 0.3333, 0.1286], ["Ga", 0.1667, 0.6667, 0.1717], ["Ga", 0.3333, 1.0, 0.1717], ["Ga", 0.1667, 0.1667, 0.1717], ["Ga", 0.3333, 0.5, 0.1717], ["Ga", 0.5, 0.8333, 0.1717], ["Ga", 0.5, 0.3333, 0.1717], ["Ga", 0.6667, 0.6667, 0.1717], ["Ga", 0.8333, 1.0, 0.1717], ["Ga", 0.6667, 0.1667, 0.1717], ["Ga", 0.8333, 0.5, 0.1717], ["Ga", 0.0, 0.8333, 0.1717], ["Ga", 1.0, 0.3333, 0.1717], ["N", 0.0, 0.5, 0.1858], ["N", 0.1667, 0.8333, 0.1858], ["N", 0.0, 0.0, 0.1858], ["N", 0.1667, 0.3333, 0.1858], ["N", 0.3333, 0.6667, 0.1858], ["N", 0.3333, 0.1667, 0.1858], ["N", 0.5, 0.5, 0.1858], ["N", 0.6667, 0.8333, 0.1858], ["N", 0.5, 0.0, 0.1858], ["N", 0.6667, 0.3333, 0.1858], ["N", 0.8333, 0.6667, 0.1858], ["N", 0.8333, 0.1667, 0.1858], ["Ga", 0.0, 0.5, 0.2289], ["Ga", 0.1667, 0.8333, 0.2289], ["Ga", 0.0, 0.0, 0.2289], ["Ga", 0.1667, 0.3333, 0.2289], ["Ga", 0.3333, 0.6667, 0.2289], ["Ga", 0.3333, 0.1667, 0.2289], ["Ga", 0.5, 0.5, 0.2289], ["Ga", 0.6667, 0.8333, 0.2289], ["Ga", 0.5, 0.0, 0.2289], ["Ga", 0.6667, 0.3333, 0.2289], ["Ga", 0.8333, 0.6667, 0.2289], ["Ga", 0.8333, 0.1667, 0.2289], ["N", 0.1667, 0.6667, 0.2431], ["N", 0.3333, 1.0, 0.2431], ["N", 0.1667, 0.1667, 0.2431], ["N", 0.3333, 0.5, 0.2431], ["N", 0.5, 0.8333, 0.2431], ["N", 0.5, 0.3333, 0.2431], ["N", 0.6667, 0.6667, 0.2431], ["N", 0.8333, 1.0, 0.2431], ["N", 0.6667, 0.1667, 0.2431], ["N", 0.8333, 0.5, 0.2431], ["N", 0.0, 0.8333, 0.2431], ["N", 1.0, 0.3333, 0.2431], ["H", 0.3333, 1.0, 0.2655], ["H", 0.1667, 0.1667, 0.2655], ["H", 0.3333, 0.5, 0.2655], ["H", 0.5, 0.8333, 0.2655], ["H", 0.6667, 0.6667, 0.2655], ["H", 0.6667, 0.1667, 0.2655], ["H", 0.8333, 0.5, 0.2655], ["H", 0.0, 0.8333, 0.2655], ["H", 1.0, 0.3333, 0.2655], ["O", 0.3098, 0.6543, 0.7507], ["O", 0.2187, 0.6382, 0.8657], ["Al", 0.6726, 0.8351, 0.8639], ["Al", 0.7412, 0.9391, 0.7975], ["O", 0.9531, 0.955, 0.9549], ["O", 0.7911, 0.0223, 0.8604], ["O", 0.3674, 0.7104, 0.9618], ["O", 0.1548, 0.253, 0.8247], ["Ti", 0.5079, 0.84, 0.6785], ["Al", 0.436, 0.5308, 0.8925], ["O", 0.8544, 0.2211, 0.6596], ["O", 0.0797, 0.6768, 0.9214], ["O", 0.8426, 0.6808, 0.8566], ["O", 0.692, 0.2188, 0.744], ["O", 0.1289, 0.4598, 0.9128], ["Ti", 0.8231, 0.7117, 0.8208], ["O", 0.9621, 0.4464, 0.9564], ["O", 0.7331, 0.8537, 0.7647], ["Ti", 0.5192, 0.9845, 0.8329], ["O", 0.5085, 0.8223, 0.8536], ["Ti", 0.345, 0.0109, 0.9348], ["O", 0.1473, 0.85, 0.8481], ["Ti", 0.113, 0.9453, 0.8751], ["O", 0.4355, 0.3929, 0.9105], ["O", 0.664, 0.0162, 0.9155], ["O", 0.4738, 0.9776, 0.6616], ["Ti", 0.7614, 0.4825, 0.6807], ["O", 0.2945, 0.1325, 0.8677], ["O", 0.5063, 0.008, 0.96], ["O", 0.1358, 0.333, 0.6602], ["O", 0.8743, 0.4394, 0.7025], ["O", 0.6266, 0.1251, 0.8648], ["O", 0.4445, 0.6016, 0.8156], ["Ti", 0.6718, 0.7488, 0.7336], ["O", 0.8254, 0.5047, 0.7612], ["Ti", 0.1875, 0.862, 0.8073], ["O", 0.2762, 0.4019, 0.7656], ["Ti", 0.4501, 0.3243, 0.6839], ["Ti", 0.2207, 0.6485, 0.9059], ["O", 0.1936, 0.892, 0.9629], ["Ti", 0.5073, 0.3449, 0.9399], ["O", 0.4602, 0.4452, 0.6568], ["Ti", 0.523, 0.4829, 0.8396], ["O", 0.8562, 0.6618, 0.6609], ["O", 0.3004, 0.8212, 0.706], ["O", 0.7375, 0.8215, 0.8257], ["Al", 0.3483, 0.683, 0.835], ["O", 0.1391, 0.9477, 0.703], ["Al", 0.6597, 0.4767, 0.7704], ["O", 0.6632, 0.8593, 0.9572], ["O", 0.4152, 0.6639, 0.9089], ["O", 0.6518, 0.3427, 0.6567], ["Al", 0.7923, 0.1537, 0.8846], ["O", 0.7441, 0.8331, 0.9011], ["O", 0.9617, 0.8198, 0.9014], ["Al", 0.7776, 0.6882, 0.8924], ["Al", 0.4164, 0.3957, 0.7469], ["Al", 0.5091, 0.1542, 0.7454], ["O", 0.346, 0.6892, 0.658], ["Ti", 0.2831, 0.4315, 0.8085], ["O", 0.9014, 0.0908, 0.8025], ["Ti", 0.6735, 0.1663, 0.9397], ["O", 0.6238, 0.9987, 0.803], ["O", 0.4008, 0.3363, 0.8132], ["O", 0.9787, 0.7525, 0.7995], ["O", 0.7551, 0.5408, 0.9135], ["O", 0.5289, 0.4815, 0.9631], ["Al", 0.8082, 0.9693, 0.93], ["Ti", 0.9613, 0.1344, 0.8386], ["Ti", 0.5, 0.192, 0.8693], ["O", 0.4104, 0.9847, 0.7575], ["O", 0.161, 0.8183, 0.6591], ["Ti", 0.0046, 0.3077, 0.9359], ["O", 0.2096, 0.0315, 0.7998], ["Ti", 0.4913, 0.823, 0.9356], ["O", 0.5591, 0.8001, 0.714], ["O", 0.9034, 0.687, 0.961], ["O", 0.9268, 0.1408, 0.9123], ["Ti", 0.1804, 0.4826, 0.743], ["O", 0.1997, 0.9885, 0.9136], ["O", 0.9841, 0.2988, 0.7217], ["O", 0.4393, 0.1451, 0.7087], ["O", 0.9423, 0.5114, 0.8792], ["O", 0.3674, 0.1786, 0.9595], ["O", 0.3564, 0.8593, 0.9163], ["O", 0.358, 0.4478, 0.8588], ["O", 0.1659, 0.5364, 0.7037], ["Ti", 0.2621, 0.1619, 0.8289], ["O", 0.6565, 0.3109, 0.9596], ["Ti", 0.0269, 0.4803, 0.8485], ["O", 0.6233, 0.4528, 0.7038], ["Ti", 0.0041, 0.3475, 0.6803], ["O", 0.1204, 0.2989, 0.961], ["O", 0.8162, 0.1639, 0.9614], ["Ti", 0.3086, 0.9989, 0.6867], ["O", 0.5778, 0.3707, 0.8587], ["O", 0.957, 0.52, 0.8177], ["O", 0.5096, 0.3101, 0.7602], ["O", 0.6719, 0.544, 0.8067], ["O", 0.3344, 0.1456, 0.6594], ["Al", 0.3059, 0.8135, 0.7475], ["Ti", 0.8994, 0.5073, 0.9181], ["O", 0.6387, 0.8434, 0.6569], ["Ti", 0.1906, 0.6698, 0.6776], ["O", 0.8079, 0.2915, 0.9117], ["Ti", 0.9686, 0.8448, 0.684], ["O", 0.3376, 0.8251, 0.8171], ["O", 0.8278, 0.7881, 0.7113], ["O", 0.4998, 0.1657, 0.9132], ["O", 0.1543, 0.7518, 0.7706], ["O", 0.0401, 0.0222, 0.8507], ["O", 0.4373, 0.0992, 0.832], ["O", 0.1893, 0.5177, 0.8197], ["O", 0.3482, 0.3447, 0.7119], ["O", 0.6018, 0.631, 0.8721], ["Al", 0.9884, 0.5982, 0.7819], ["O", 0.9687, 0.9609, 0.6582], ["Ti", 0.027, 0.8361, 0.9401], ["Ti", 0.8632, 0.3574, 0.7385], ["O", 0.0366, 0.5216, 0.6566], ["O", 0.942, 0.2833, 0.8564], ["O", 0.5782, 0.5636, 0.7508], ["O", 0.0326, 0.4742, 0.763]]}, "definitions": "The barrier for holes is the channel's valence edge less the insulator's, and that for electrons is the insulator's conduction edge less the channel's. By our own rule, the glass's valence edge passes over one filled level for every 20 anions, which in oxides usually puts it 0.2 to 0.7 eV under the highest, and with nitrogen can put it further. Its conduction edge passes over up to as many empty levels that are spread over fewer than ten atoms.", "run_times": ["r²SCAN and HSE06 on the channel's crystal (4 atoms): 11 s on 16 vCPUs (Intel Xeon).", "melt, quench and vibrations of the glass with PET-MAD, 6 runs (114 atoms): 1,011 to 3,259 s each on 4 vCPUs (AMD EPYC, Intel Xeon).", "r²SCAN relaxation of the glass in the DFT code, 6 runs (114 atoms): 155 to 1,145 s each on 16 vCPUs (AMD EPYC, Intel Xeon).", "levels of the glass in the DFT code, once with HSE06 and twice with dielectric-dependent PBE0, 6 runs (114 atoms): 428 to 789 s each on 16 vCPUs (AMD EPYC, Intel Xeon).", "melt and quench of the insulator on the channel with PET-MAD, 10 runs (291 atoms): 1,076 to 4,175 s each on 16 vCPUs (AMD EPYC, Intel Xeon).", "r²SCAN relaxation of the stack in the DFT code, 10 runs (381 atoms): 341 to 623 s each on 16 vCPUs (AMD EPYC, Intel Xeon)."]}